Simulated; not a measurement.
{"series": "Ions by the loss of Br from NClₙBr, in the gas", "what_changes": "the number of Cl ligands, n", "about": "These values are gathered from the members' own records, and the series may have further members that aren't given here. A pair of members is compared in the methods that have both. The methods disagree on it if two put it in opposite orders, each by more than any stated margin, and it's otherwise too close to tell if one is within that margin. Signs are counted likewise. A percentage is null where the mean size is within the margin. Agreement between methods doesn't show that they're right.", "quantities": [{"quantity": "the threshold at 0 K of dissociative attachment, with the electron on what is lost, in eV", "methods_and_checks": ["A threshold is the least energy that an electron has to bring for the parts at rest, with no barrier or resonance calculated, and a negative one means that the step gives out energy. Single points in PySCF, in a triple-zeta basis with diffuse functions (quadruple zeta for CCSD(T)), on ωB97X-D3(BJ) structures, with a shared spin–orbit shift and, unless the value is vertical, zero-point energy. A member may never have been made. Each ion has the lowest form that any start reached. Other isomers weren't searched for, and may lie lower. Thresholds of attachment aren't checked against measurements."], "members": [{"member": "e⁻ + NBr → N + Br⁻", "ωB97M-V": -1.12, "PBE0-D3(BJ)": -0.9, "r²SCAN-D4": -0.91, "B2GP-PLYP-D3(BJ)": -1.2, "CCSD(T)": -1.24}, {"member": "e⁻ + NClBr → NCl + Br⁻", "ωB97M-V": -1.87, "PBE0-D3(BJ)": -1.77, "r²SCAN-D4": -1.81, "B2GP-PLYP-D3(BJ)": -1.87, "CCSD(T)": -1.86}, {"member": "e⁻ + NCl2Br → NCl2 + Br⁻", "ωB97M-V": -2.27, "PBE0-D3(BJ)": -2.33, "r²SCAN-D4": -2.43, "B2GP-PLYP-D3(BJ)": -2.24, "CCSD(T)": -2.22}], "agreement": {"margin": 0.05, "all methods": {"on_each_member's_sign": {"agree": 3, "disagree": 0}, "on_each_pair's_order": {"agree": 3, "disagree": 0}}, "PBE0-D3(BJ) against ωB97M-V": {"on_each_member's_sign": {"agree": 3, "disagree": 0}, "on_each_pair's_order": {"agree": 3, "disagree": 0}, "mean_difference": 0.0867, "mean_absolute_difference_as_percent_of_the_mean_size": 7.2, "mean_absolute_difference_in_changes_between_members_as_percent_of_their_mean_size": 24.3}, "r²SCAN-D4 against ωB97M-V": {"on_each_member's_sign": {"agree": 3, "disagree": 0}, "on_each_pair's_order": {"agree": 3, "disagree": 0}, "mean_difference": 0.0367, "mean_absolute_difference_as_percent_of_the_mean_size": 8.2, "mean_absolute_difference_in_changes_between_members_as_percent_of_their_mean_size": 32.2}, "B2GP-PLYP-D3(BJ) against ωB97M-V": {"on_each_member's_sign": {"agree": 3, "disagree": 0}, "on_each_pair's_order": {"agree": 3, "disagree": 0}, "mean_difference": -0.0167, "mean_absolute_difference_as_percent_of_the_mean_size": 2.1, "mean_absolute_difference_in_changes_between_members_as_percent_of_their_mean_size": 9.6}, "CCSD(T) against ωB97M-V": {"on_each_member's_sign": {"agree": 3, "disagree": 0}, "on_each_pair's_order": {"agree": 3, "disagree": 0}, "mean_difference": -0.02, "mean_absolute_difference_as_percent_of_the_mean_size": 3.4, "mean_absolute_difference_in_changes_between_members_as_percent_of_their_mean_size": 14.8}}}, {"quantity": "the threshold at 0 K of dissociative ionisation, in eV", "methods_and_checks": ["A threshold is the least energy that an electron has to bring for the parts at rest, with no barrier or resonance calculated, and a negative one means that the step gives out energy. Single points in PySCF, in a triple-zeta basis with diffuse functions (quadruple zeta for CCSD(T)), on ωB97X-D3(BJ) structures, with a shared spin–orbit shift and, unless the value is vertical, zero-point energy. A member may never have been made. Each ion has the lowest form that any start reached. Other isomers weren't searched for, and may lie lower. The check that follows covers only the members that are marked as within it. On 16 measured thresholds of dissociative ionisation (of halomethanes, three hydrides and three carbonyls), ωB97M-V is off by a mean of 0.25 eV (2.1%), which passes the limit of 3% that was set beforehand, as do its trends."], "members": [{"member": "e⁻ + NBr → N⁺ + Br + 2 e⁻", "ωB97M-V": 16.64, "PBE0-D3(BJ)": 17.06, "r²SCAN-D4": 17.22, "B2GP-PLYP-D3(BJ)": 16.54, "CCSD(T)": 16.52}, {"member": "e⁻ + NClBr → NCl⁺ + Br + 2 e⁻", "ωB97M-V": 12.18, "PBE0-D3(BJ)": 12.49, "r²SCAN-D4": 12.55, "B2GP-PLYP-D3(BJ)": 12.22, "CCSD(T)": 12.17}, {"member": "e⁻ + NCl2Br → NCl2⁺ + Br + 2 e⁻", "ωB97M-V": 10.96, "PBE0-D3(BJ)": 11.03, "r²SCAN-D4": 10.96, "B2GP-PLYP-D3(BJ)": 11.0, "CCSD(T)": 11.04}], "agreement": {"margin": 0.05, "all methods": {"on_each_member's_sign": {"agree": 3, "disagree": 0}, "on_each_pair's_order": {"agree": 3, "disagree": 0}}, "PBE0-D3(BJ) against ωB97M-V": {"on_each_member's_sign": {"agree": 3, "disagree": 0}, "on_each_pair's_order": {"agree": 3, "disagree": 0}, "mean_difference": 0.267, "mean_absolute_difference_as_percent_of_the_mean_size": 2.0, "mean_absolute_difference_in_changes_between_members_as_percent_of_their_mean_size": 6.2}, "r²SCAN-D4 against ωB97M-V": {"on_each_member's_sign": {"agree": 3, "disagree": 0}, "on_each_pair's_order": {"agree": 3, "disagree": 0}, "mean_difference": 0.317, "mean_absolute_difference_as_percent_of_the_mean_size": 2.4, "mean_absolute_difference_in_changes_between_members_as_percent_of_their_mean_size": 10.2}, "B2GP-PLYP-D3(BJ) against ωB97M-V": {"on_each_member's_sign": {"agree": 3, "disagree": 0}, "on_each_pair's_order": {"agree": 3, "disagree": 0}, "mean_difference": -0.00667, "mean_absolute_difference_as_percent_of_the_mean_size": 0.5, "mean_absolute_difference_in_changes_between_members_as_percent_of_their_mean_size": 2.5}, "CCSD(T) against ωB97M-V": {"on_each_member's_sign": {"agree": 3, "disagree": 0}, "on_each_pair's_order": {"agree": 3, "disagree": 0}, "mean_difference": -0.0167, "mean_absolute_difference_as_percent_of_the_mean_size": 0.5, "mean_absolute_difference_in_changes_between_members_as_percent_of_their_mean_size": 3.5}}}, {"quantity": "the threshold at 0 K of dissociative attachment, with the electron on what remains, in eV", "methods_and_checks": ["A threshold is the least energy that an electron has to bring for the parts at rest, with no barrier or resonance calculated, and a negative one means that the step gives out energy. Single points in PySCF, in a triple-zeta basis with diffuse functions (quadruple zeta for CCSD(T)), on ωB97X-D3(BJ) structures, with a shared spin–orbit shift and, unless the value is vertical, zero-point energy. A member may never have been made. Each ion has the lowest form that any start reached. Other isomers weren't searched for, and may lie lower. Thresholds of attachment aren't checked against measurements."], "members": [{"member": "e⁻ + NClBr → NCl⁻ + Br", "note": "In ωB97M-V the form found of NCl⁻ lies 0.07 eV above N and Cl⁻, so it's at best metastable, and a loose complex of those would be lower.", "ωB97M-V": 0.68, "PBE0-D3(BJ)": 0.91, "r²SCAN-D4": 0.97, "B2GP-PLYP-D3(BJ)": 0.74, "CCSD(T)": 0.74}, {"member": "e⁻ + NCl2Br → NCl2⁻ (as loosely held pieces) + Br", "note": "NCl2⁻ has 1 stretched or broken N–Cl bond (4.59 Å). Without the long bond, its pieces are NCl (Hirshfeld charge -0.13) and Cl (Hirshfeld charge -0.87). So this value isn't comparable with an intact ion's.", "ωB97M-V": -1.14, "PBE0-D3(BJ)": -1.1, "r²SCAN-D4": -1.22, "B2GP-PLYP-D3(BJ)": -1.15, "CCSD(T)": -1.07}], "agreement": {"margin": 0.05, "all methods": {"on_each_member's_sign": {"agree": 2, "disagree": 0}, "on_each_pair's_order": {"agree": 1, "disagree": 0}}, "PBE0-D3(BJ) against ωB97M-V": {"on_each_member's_sign": {"agree": 2, "disagree": 0}, "on_each_pair's_order": {"agree": 1, "disagree": 0}, "mean_difference": 0.135, "mean_absolute_difference_as_percent_of_the_mean_size": 14.8, "mean_absolute_difference_in_changes_between_members_as_percent_of_their_mean_size": 10.4}, "r²SCAN-D4 against ωB97M-V": {"on_each_member's_sign": {"agree": 2, "disagree": 0}, "on_each_pair's_order": {"agree": 1, "disagree": 0}, "mean_difference": 0.105, "mean_absolute_difference_as_percent_of_the_mean_size": 20.3, "mean_absolute_difference_in_changes_between_members_as_percent_of_their_mean_size": 20.3}, "B2GP-PLYP-D3(BJ) against ωB97M-V": {"on_each_member's_sign": {"agree": 2, "disagree": 0}, "on_each_pair's_order": {"agree": 1, "disagree": 0}, "mean_difference": 0.025, "mean_absolute_difference_as_percent_of_the_mean_size": 3.8, "mean_absolute_difference_in_changes_between_members_as_percent_of_their_mean_size": 3.8}, "CCSD(T) against ωB97M-V": {"on_each_member's_sign": {"agree": 2, "disagree": 0}, "on_each_pair's_order": {"agree": 1, "disagree": 0}, "mean_difference": 0.065, "mean_absolute_difference_as_percent_of_the_mean_size": 7.1, "mean_absolute_difference_in_changes_between_members_as_percent_of_their_mean_size": 0.5}}}]}